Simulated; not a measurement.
{"material": "A free film of rutile (P4₂/mnm) GeO2 with (101) faces, 6 layers of cations thick, in a 2×1 cell, at its crystal's own lattice, with 6 × (H2O taken up) on each face of the cell", "series": ["A free film of rutile (P4₂/mnm) GeO2 with (101) faces, 6 layers of cations thick, in a 2×1 cell, at its crystal's own lattice, with n × (H2O taken up) on each face of the cell. What changes is the number n.", "A free film of rutile (P4₂/mnm) GeO2 with (101) faces, 6 layers of cations thick, in a 2×1 cell, at its crystal's own lattice, with both faces ended alike. What changes is the ending."], "method": "Plane-wave PAW DFT in VASP 6.6.1, with static nuclei and a 600 eV cutoff, on a neutral periodic film of Ge24O60H24 with 14 Å of vacuum and a dipole correction. It was cut from the crystal's r²SCAN+rVV10 structure (indexed on a cell of 4.404, 4.404 and 2.875 Å at 90.0°, 90.0° and 90.0°), with a face of 8.808 × 5.259 Å at 90.0°. Energies are on a 1×3 k-mesh that is shifted off Γ. Levels are on a 2×4 one with Γ, which can miss a band's edge, and so are HSE06's energies, as differences from r²SCAN+rVV10's. One-shot HSE06 is HSE06's energy and levels on r²SCAN+rVV10's orbitals, without self-consistency. There is no vibrational energy, substrate or electrode. The learned potential PET-MAD, with an electrostatic term of ours, relaxed 1412 arrangements of a face on 2 cuts of the crystal, with the inside held, and then 63 whole films. With its steps, r²SCAN+rVV10 relaxed 3 structures, and this is the lowest that keeps the phase. The others ended +0.04 and +0.04 eV from it. No larger cell was searched, and no other phase unless the film fell into it. Its cations were cut only as they can be in the face's smallest cell. Every atom was free, with no symmetry. The other functionals' values are single points on that structure and on its crystal's. By our own marks, a film keeps its phase if at most a twentieth of its middle layers' bonds break, as few are new, and as vectors they lie within 0.35 Å of the crystal's on average. A bond that moves by over 1.2 Å counts as broken.", "known_errors": ["r²SCAN+rVV10's adsorption energies of water, with no vibrations, against 10 heats measured on oxides' powders: 39% off on average (our mark is 25%), and 10 are too large in size; the changes between them are 59% off (mark 50%), and 26 of 33 go the right way. This missed our marks.", "r²SCAN+rVV10's adsorption energies of water and ammonia, with no vibrations, against 6 from thermal desorption off single faces of TiO2 and MgO: 24% off on average (our mark is 25%), and 5 are too large in size; the changes between them are 40% off (mark 50%), and 6 of 6 go the right way. This met our marks.", "r²SCAN+rVV10's surface energies with water, against 7 measured on powders: 62% off on average (our mark is 25%), and 0 are too large in size; the changes between them are 92% off (mark 50%), and 13 of 17 go the right way. This missed our marks.", "The crystals' ionisation energies in HSE06, one-shot or self-consistent, against 9 from photoemission on oxides and GaN: 7% off on average (our mark is 10%), and 3 are too large in size; the changes between them are 71% off (mark 50%), and 24 of 27 go the right way. This missed our marks.", "A search with twice the effort, from another seed, found a lower form, by over 0.02 J/m², in 3 of 34 films with an ending or moved ions that keep their phase. The largest gain was 0.09 J/m², or 8% of their mean surface energy.", "The records give the forms so found, but a film with no such start may have missed as much.", "With hydrogen on the faces, the levels depend on which of several nearly tied arrangements is lowest. In 33 of our first 94 watered films with several forms, those within 0.1 eV of each other differed by over 0.5 eV in the vacuum's step, and by up to 1.9 eV, or 30% of an ionisation energy.", "In PBEsol, Quantum ESPRESSO's energies for each area differ from VASP's by 1.1% on average, in 82 of our bare films.", "On average over the 15 of our bare GeO2 films that had both, one-shot HSE06 differs from self-consistent HSE06 by 0.5% in the energy for each area, +0.01 eV (+0.1%) in the ionisation energy and -0.02 eV (-0.6%) in the gap."], "doubts": ["Some of these results are doubtful; see the notes after them."], "thickness_at_the_crystal's_density_nm": 1.44, "r²SCAN+rVV10_phase": "Of the 72 bonds that its middle has as cut, it has broken 0, and it has made 0 new. As vectors they lie 0.01 Å from the crystal's. The coordination there is 6.0. So it keeps its phase.", "energies": {"about": "The film's energy over that of its crystal and the gases, for the area of its two faces, so it's their mean. The cell takes up 12 H2O, as free molecules at 0 K.", "surface_energy_J_per_m2": {"r²SCAN+rVV10": -0.892, "r²SCAN": -0.841, "PBEsol": -1.015, "LDA": -1.628, "one-shot HSE06": -0.612}, "the_compound's_usual_phase": "rutile (P4₂/mnm)", "the_film's_energy_over_that_phase's_crystal_and_the_gases_meV_per_cation": {"r²SCAN+rVV10": -214.9, "r²SCAN": -202.5, "PBEsol": -244.6, "LDA": -392.3, "one-shot HSE06": -147.4}, "coverage": "12.95 × (H2O taken up) per nm²", "energy_of_the_change_from_the_bare_film_eV": {"for": "each (H2O taken up)", "r²SCAN+rVV10": -1.425, "r²SCAN": -1.268, "PBEsol": -1.264, "LDA": -1.721, "one-shot HSE06": -1.067, "methods_agree_on_the_sign": "yes"}}, "r²SCAN+rVV10_stress": {"about": "The film's stress beyond its crystal's, as the mean of its two faces. It's positive where a face would shrink, and x is along the cell's first axis.", "surface_stress_N_per_m": {"xx": -1.95, "yy": -2.02, "xy": -0.05}}, "levels_eV": {"the_top's_vacuum_over_the_bottom's": {"r²SCAN+rVV10": 0.0, "r²SCAN": 0.0, "PBEsol": 0.0, "LDA": 0.0}, "about_the_edges": "Against the vacuum beside each face. The film's own edges are its last filled and first empty levels, wherever in the film they lie. The crystal's edges are those of the bulk, placed by the mean potential at the middle layers' cations, so they leave out surface states and confinement.", "the_film's_own_edges": {"r²SCAN+rVV10": {"top": {"ionisation_energy": 6.37, "electron_affinity": 3.46}, "bottom": {"ionisation_energy": 6.37, "electron_affinity": 3.46}, "gap": 2.9}, "one-shot HSE06": {"top": {"ionisation_energy": 7.26, "electron_affinity": 3.14}, "bottom": {"ionisation_energy": 7.26, "electron_affinity": 3.14}, "gap": 4.12}}, "the_crystal's_edges": {"r²SCAN+rVV10": {"top": {"ionisation_energy": 6.28, "electron_affinity": 3.82}, "bottom": {"ionisation_energy": 6.28, "electron_affinity": 3.82}, "gap": 2.46}, "one-shot HSE06": {"top": {"ionisation_energy": 7.17, "electron_affinity": 3.49}, "bottom": {"ionisation_energy": 7.17, "electron_affinity": 3.49}, "gap": 3.68}}, "change_in_the_crystal's_ionisation_energy_from_the_bare_film_as_the_faces'_mean": {"r²SCAN+rVV10": -1.47, "one-shot HSE06": -1.48, "methods_agree_on_the_sign": "yes"}}, "r²SCAN+rVV10_structure": {"about": "Coordinations are Hoppe's effective ones, with their weighted bond lengths. An anion's charge is Bader's, with its hydrogens'. A face's anions are those down to 1.2 Å under its outer layer of cations.", "space_group_within_0.05_A": "P-1", "its_cut_leaves_two_like_faces": true, "the_crystal": {"coordination": 6.0, "bond_A": 1.887, "bader_charge_e": 2.59, "anions": ["8 O on 3 cations at 1.89 Å, -1.30 e"]}, "layers_of_cations_from_the_top": {"coordination": [6.0, 6.0, 6.0, 6.0, 6.0, 6.0], "bond_A": [1.885, 1.888, 1.887, 1.887, 1.888, 1.885], "bader_charge_e": [2.59, 2.59, 2.59, 2.59, 2.59, 2.59]}, "spacings_between_them_A": [2.421, 2.406, 2.408, 2.406, 2.421], "their_changes_from_the_crystal's_percent": [0.6, -0.1, 0.0, -0.1, 0.6], "each_face's_anions_and_any_foreign_ones_inside": {"top": ["4 O on 3 cations at 1.88 Å, -1.31 e", "4 OH on 1 cation at 1.86 Å, -0.64 e", "4 OH on 2 cations at 1.89 Å, -0.64 e", "2 OH2 on 0 cations, +0.00 e"], "bottom": ["4 O on 3 cations at 1.88 Å, -1.31 e", "4 OH on 1 cation at 1.86 Å, -0.64 e", "4 OH on 2 cations at 1.89 Å, -0.64 e", "2 OH2 on 0 cations, +0.00 e"]}, "cell_A": [[8.808, 0.0, 0.0], [0.0, 5.259, 0.0], [0.0, 0.0, 35.1]], "fractional_positions": {"H": "0.9543 0.8201 0.8008; 0.0703 0.6461 0.7807; 0.1156 0.1799 0.7789; 0.2184 0.3678 0.7567; 0.9354 0.8808 0.7365; 0.3832 0.1197 0.7300; 0.3828 0.6339 0.7272; 0.8382 0.3005 0.7270; 0.7339 0.8641 0.7062; 0.5197 0.3712 0.7050; 0.2304 0.8750 0.7050; 0.0148 0.3782 0.7047; 0.9852 0.1033 0.2953; 0.4803 0.1102 0.2950; 0.7697 0.6064 0.2950; 0.2661 0.6174 0.2938; 0.1618 0.1808 0.2730; 0.6172 0.8474 0.2728; 0.6167 0.3618 0.2700; 0.0647 0.6008 0.2635; 0.7810 0.1138 0.2433; 0.8838 0.3022 0.2212; 0.9294 0.8360 0.2194; 0.0448 0.6615 0.1992", "O": "0.0293 0.8213 0.7809; 0.1567 0.3510 0.7795; 0.3571 0.4626 0.7182; 0.3909 0.9562 0.7174; 0.8611 0.4688 0.7167; 0.8837 0.9766 0.7163; 0.1464 0.7707 0.6928; 0.6024 0.2677 0.6927; 0.6481 0.7674 0.6924; 0.1011 0.2720 0.6924; 0.4030 0.7005 0.6509; 0.3469 0.2010 0.6508; 0.9041 0.6997 0.6502; 0.8457 0.1986 0.6502; 0.6537 0.4762 0.6240; 0.0962 0.9769 0.6240; 0.5955 0.9762 0.6238; 0.1545 0.4773 0.6238; 0.3465 0.9027 0.5821; 0.4035 0.4027 0.5821; 0.9034 0.4035 0.5819; 0.8466 0.9034 0.5819; 0.1532 0.1765 0.5552; 0.5968 0.6763 0.5552; 0.0970 0.6766 0.5551; 0.6530 0.1764 0.5551; 0.4031 0.1043 0.5134; 0.3470 0.6044 0.5134; 0.9030 0.1042 0.5133; 0.8468 0.6040 0.5133; 0.1532 0.8776 0.4867; 0.0970 0.3775 0.4867; 0.6530 0.8772 0.4866; 0.5969 0.3774 0.4866; 0.3470 0.3052 0.4449; 0.9030 0.8050 0.4449; 0.4032 0.8053 0.4448; 0.8468 0.3051 0.4447; 0.1534 0.5782 0.4181; 0.0967 0.0781 0.4180; 0.5965 0.0789 0.4179; 0.6535 0.5789 0.4178; 0.8455 0.0043 0.3762; 0.4046 0.5053 0.3762; 0.9038 0.5048 0.3760; 0.3463 0.0054 0.3760; 0.1543 0.2829 0.3498; 0.0959 0.7818 0.3497; 0.6532 0.2806 0.3491; 0.5970 0.7810 0.3491; 0.8990 0.2095 0.3076; 0.3519 0.7141 0.3076; 0.3976 0.2139 0.3073; 0.8536 0.7107 0.3072; 0.1163 0.5049 0.2837; 0.1390 0.0125 0.2832; 0.6091 0.5253 0.2825; 0.6429 0.0188 0.2818; 0.8428 0.1310 0.2205; 0.9702 0.6608 0.2192", "Ge": "0.4991 0.9878 0.6718; 0.2511 0.4888 0.6718; 0.7543 0.4903 0.6718; 0.9957 0.9898 0.6718; 0.2494 0.1894 0.6030; 0.5006 0.6890 0.6029; 0.0008 0.6905 0.6027; 0.7492 0.1900 0.6027; 0.2502 0.8905 0.5343; 0.4998 0.3904 0.5343; 0.9999 0.3900 0.5343; 0.7501 0.8899 0.5343; 0.2499 0.5918 0.4657; 0.0002 0.0915 0.4657; 0.5002 0.0912 0.4657; 0.7498 0.5911 0.4656; 0.2509 0.2916 0.3973; 0.9992 0.7912 0.3973; 0.4994 0.7926 0.3970; 0.7506 0.2922 0.3970; 0.0043 0.4917 0.3282; 0.2457 0.9912 0.3282; 0.7489 0.9927 0.3281; 0.5009 0.4937 0.3281"}}, "notes_on_the_results": {"doubts": ["Some of its molecules are on no cation, and can turn at little cost, so its levels and the vacuum's step are those of just one of many nearly tied arrangements."]}, "run_times": ["a crystal's r²SCAN+rVV10 relaxation in VASP, with steps from PET-MAD (6 atoms): 347 s on 16 vCPUs (AMD EPYC).", "a search of the faces with the learned potential PET-MAD, 6 runs (36 to 108 atoms): 97 to 1,332 s each on 16 vCPUs (AMD EPYC, Intel Xeon).", "a film's r²SCAN+rVV10 relaxation in VASP, with steps from PET-MAD, 3 runs (36 atoms): 451 to 1,092 s each on 16 vCPUs (Intel Xeon).", "a film's r²SCAN+rVV10 relaxation in VASP, with steps from PET-MAD, 6 runs (108 atoms): 893 to 2,386 s each on 32 vCPUs (AMD EPYC, Intel Xeon).", "relaxations with the learned potential PET-MAD, 3 runs (36 to 108 atoms): 37 to 42 s each on 8 vCPUs (AMD EPYC, Intel Xeon).", "a film's single points in VASP, in r²SCAN+rVV10, r²SCAN, PBEsol and the LDA, with Bader's charges by critic2 (108 atoms): 2,523 s on 32 vCPUs (AMD EPYC).", "a film's one-shot HSE06 single point in VASP, after one in r²SCAN+rVV10 (108 atoms): 5,210 s on 32 vCPUs (AMD EPYC).", "a crystal's single points in VASP, in r²SCAN+rVV10, r²SCAN, PBEsol and the LDA, with Bader's charges by critic2, 2 runs (6 to 12 atoms): 152 to 303 s each on 8 vCPUs (AMD EPYC, Intel Xeon).", "a crystal's one-shot HSE06 single point in VASP, after one in r²SCAN+rVV10, 3 runs (6 to 12 atoms): 217 to 763 s each on 16 vCPUs (AMD EPYC, Intel Xeon).", "a crystal's single points in VASP, in r²SCAN+rVV10, r²SCAN, PBEsol and the LDA, with Bader's charges by critic2 (6 atoms): 267 s on 16 vCPUs (AMD EPYC).", "a film's single points in VASP, in r²SCAN+rVV10, r²SCAN, PBEsol and the LDA, with Bader's charges by critic2 (36 atoms): 723 s on 16 vCPUs (Intel Xeon).", "a film's one-shot HSE06 single point in VASP, after one in r²SCAN+rVV10 (36 atoms): 1,632 s on 16 vCPUs (AMD EPYC).", "a molecule's r²SCAN+rVV10 relaxation in VASP, and its single points in the other functionals (3 atoms): 457 s on 16 vCPUs (AMD EPYC)."]}